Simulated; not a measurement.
{"formula": "Ba2AgAu2", "space_group": "P4/mbm", "property": "optical response and colour of a metal", "method": {"name": "r²SCAN", "program": "dft", "known_error": "In our tests on 21 metals, its reflectance near 633 nm missed the measured one by 4 percentage points in the median, but by 19 to 28 in copper, TiN and AuAl₂, and in an earlier test by 38 in VN."}, "notes": ["The spectrum is that of independent particles, without local fields or spin–orbit coupling. The free electrons' damping isn't calculated, but taken as 0.1 eV. The transitions between bands are smeared by 0.1 eV, and their lifetimes, which would smooth peaks and dips, are left out.", "A reflectance is a flat surface's at normal incidence, and the colour is that of its mirror reflection in daylight. They and ε are means over polarisations. The film is free-standing and has that mean ε, and the sunlight is AM1.5G. The sphere is far smaller than the wavelength, and a value for a range is a mean over photon energy.", "r²SCAN puts the filled d bands of Ag and Au too high, so any transitions from them begin too low, in a true metal by some tenths of an eV.", "The lowest plasmon is taken as the first energy at which ε₁ rises through zero with an ε₂ under 2, or under 5 if that zero is sharp. The strongest peak of energy loss can lie far higher. Over 8 eV ε₁ often grazes zero, so the plasmon can be many eV wide, and another zero could have counted. Its energy hasn't been tested against measurement."], "structure": {"cell": {"a": 8.4, "c": 4.406}, "sites": [["Ba", "4g", 0.1774, 0.6774, 0], ["Ag", "2b", 0, 0, 0.5], ["Au", "4h", 0.3774, 0.8774, 0.5]], "relaxed_in": "r²SCAN", "starting_structure": "a calculated one from the Alexandria database"}, "values": {"unscreened_plasma_energy_of_free_electrons_eV": 2.91, "least_unscreened_plasma_energy_over_polarisations_eV": 2.8, "polarisation_of_plasmon_and_onset": "none, as they are those of the mean ε", "lowest_plasmon_eV": 8.22, "interband_onset_eV": null, "reflectance_percent": {"450 nm": 39, "550 nm": 55, "633 nm": 56, "650 nm": 56}, "permittivity_at_633_nm": {"ε1": -5.7, "ε2": 13}, "interband_ε2": {"0.5 eV": 42, "0.75 eV": 27, "1 eV": 24, "1.25 eV": 18, "1.5 eV": 20, "2 eV": 13, "3 eV": 5.2, "5 eV": 4.9}, "plasmonic_quality_−ε1/ε2_at_633_nm": 0.43, "colour_CIELAB": {"L*": 78, "a*": -2, "b*": 15, "C*": 15}, "sunlight_absorbed_by_an_opaque_piece_percent": 46, "daylight_through_a_10_nm_film_percent": 43, "width_of_hyperbolic_range_eV": 0.0, "absorption_of_a_small_sphere_in_water_um2_per_um3": {"400 to 700 nm": 33, "700 to 1350 nm": 8.2}, "mean_interband_ε2_from_800_to_2500_nm": 24}, "ground_state": {"method": "r²SCAN", "program": "dft", "energy_above_hull_meV_per_atom": 57, "magnetic_order": "none"}, "notes_on_the_results": {"notes": ["The free electrons' plasma energy is 2.91 eV (2.8 across c and 3.1 along c). The mean ε₁ first rises through zero at 1.28 eV, but with an ε₂ of 18 that is too damped to count as a plasmon. The lowest zero that is sharp, or has little loss, is the plasmon at 8.22 eV. By axis, the lowest plasmons are: none under 8 eV (a zero at 1.13 eV is too damped) across c and 7.58 eV (a zero at 2.34 eV is too damped) along c.", "Up to 8 eV, the mean ε₂ of the transitions between bands has a local peak of 5.4 at 5.4 eV. It is already over 1 at 0.3 eV, the lowest energy that is looked at, so no onset is given. A clear window, in which it stays under 1 just above the plasmon, is looked for only where the plasmon lies under 5 eV.", "At 633 nm, by axis, ε is −7.3 + 17i across c and −2.7 + 6.6i along c. Depending on the polarisation, it reflects 61% across c and 46% along c, a contrast of 15 points.", "Between 0.5 and 5 eV, a small sphere of it in water absorbs with its most prominent peak at 3.12 eV, where its cross-section for each volume is 49 μm² per μm³ and ε is −1.1 + 4.6i for the polarisation that absorbs most. By 5 eV that cross-section has risen further, to 63. The sphere's plasmon needs ε₁ near −3.5 and a small ε₂.", "From 2.35 eV to 3.30 eV, ε₁ is negative for one polarisation and positive for another, and that is the widest of several such stretches. But to count as hyperbolic it has to be larger in size than ε₂ in both, and no such range is 0.05 eV wide. Within that stretch it comes nearest at 2.58 eV, where ε is −4.4 + 5.7i across c and 2.2 + 2.9i along c.", "The remaining notes are on the crystal's structure and ground state.", "Another structure of this formula, one from Alexandria in space group C2/m, lies 43 meV per atom below the crystal."]}, "run_times": {"this_property": ["r²SCAN single point with independent-particle optics (10 atoms, 192 k-points, 96-point k-mesh for the optics, 182 bands, k·p interpolation between the k-points): 4.9 min on 4 vCPUs (Intel Xeon)."]}}